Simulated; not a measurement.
{"formula": "NaB(OH)4", "space_group": "P2_12_12_1", "property": "elastic stiffness", "method": {"name": "r²SCAN, from the stresses under strains of about 1% with the atoms relaxed, at 0 K", "program": "dft", "known_error": "In our tests of r²SCAN on semiconductors and insulators without moments, the bulk modulus was typically 6% from the measured one (167 crystals), and the shear modulus 4%, mostly too high (57)."}, "notes": ["The constants are the independent ones, in Voigt's notation, with x along a and y in the plane of a and b.", "The first three moduli are a polycrystal's, as Hill's means of Reuss's and Voigt's bounds, and they give the sound speeds and the Debye temperature. The hydrostatic bulk modulus is a single crystal's, in the limit of zero pressure. The minimum conductivity is Cahill's estimate of what vibrations alone would carry in the same solid fully disordered, at high temperature, and isn't the crystal's.", "An elastically stable crystal can still have unstable vibrations.", "The remaining notes are on the crystal's structure and ground state.", "The gap in r²SCAN is typically 20 to 30% too narrow, by our tests."], "values": {"bulk_modulus_GPa": 38.3, "shear_modulus_GPa": 18.6, "young_modulus_GPa": 48.0, "poisson_ratio": 0.29, "elastically_stable": true, "elastic_constants_GPa": {"C11": 48.5, "C12": 24.0, "C13": 25.9, "C22": 57.7, "C23": 30.4, "C33": 91.7, "C44": 25.0, "C55": 18.6, "C66": 13.6}, "density_g_per_cm3": 2.08, "hydrostatic_bulk_modulus_GPa": 36.7, "bulk_modulus_bounds_GPa": [36.7, 39.8], "shear_modulus_bounds_GPa": [17.9, 19.3], "universal_anisotropy_index": 0.48, "bulk_over_shear_modulus": 2.06, "young_moduli_along_x_y_z_GPa": [36.2, 41.9, 71.1], "linear_compressibilities_along_x_y_z_per_TPa": [13.8, 9.56, 3.83], "longitudinal_sound_speed_km_per_s": 5.51, "transverse_sound_speed_km_per_s": 2.99, "mean_sound_speed_km_per_s": 3.34, "debye_temperature_K": 494, "minimum_lattice_thermal_conductivity_W_per_m_K": 1.6}, "measured": ["Measured on NaBO2(H2O)2 (P-1): density 1.91 g/cm³ (293 K).", "Measured on NaBO2(H2O)2 (triclinic, P-1): density 1.91 g/cm³.", "Measured on NaBO2(H2O)2 (triclinic, P-1): density 1.909 g/cm³ (specific gravity)."], "structure": {"cell": {"a": 5.328, "b": 6.484, "c": 9.432}, "sites": [["Na", "4a", 0.0433, 0.2206, 0.2286], ["H", "4a", 0.0053, 0.7311, 0.7836], ["H", "4a", 0.1578, 0.2174, 0.9377], ["H", "4a", 0.1799, 0.8985, 1.0018], ["H", "4a", 0.2166, 0.445, 0.5932], ["B", "4a", 0.0234, 0.5092, 0.9399], ["O", "4a", 0.1025, 0.7009, 0.8699], ["O", "4a", 0.1089, 0.5157, 0.0893], ["O", "4a", 0.1341, 0.3279, 0.8681], ["O", "4a", 0.2467, 0.0108, 0.0599]], "relaxed_in": "r²SCAN", "starting_structure": "a calculated one from the Open Quantum Materials Database"}, "ground_state": {"method": "r²SCAN", "program": "dft", "energy_above_hull_meV_per_atom": 0, "magnetic_order": "none"}, "run_times": {"this_property": ["r²SCAN relaxation in a fixed cell for the elastic constants, 7 runs (40 atoms, 72 k-points): from 22 s (2 steps) to 37 s (6 steps) on 16 vCPUs (AMD EPYC), summing to 3.8 min."]}}